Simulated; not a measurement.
{"formula": "Cu6SnWS8", "space_group": "F-43m", "property": "point defect", "of": {"defect": "Sm on Cu's site"}, "method": {"name": "HSE06 supercell at one k-point, with the atoms held where r²SCAN left them after a search in PBEsol, and corrected for its size, with the 4f electrons of Sm held in the core, as many as Sm³⁺ has", "program": "VASP 6.6.1, with our DFT code for the band gap and the permittivities, and pydefect 0.10.1 for the correction", "known_error": "This sort of defect wasn't checked systematically, but donors' levels deeper than 0.1 eV were 0.3 eV from measured ones on average, and anion vacancies' 0.5 eV; any level at which the 4f shell of Sm gains or loses an electron is missing, and so is any charge that needs one."}, "notes": ["Charges from +2 to 0 were calculated, in a supercell of 64 atoms whose images lie 10.8 Å apart. There, at one mean-value k-point, away from Γ, VASP relaxed nine defect structures with PBEsol, and then, with r²SCAN, the best at each charge that the defect held. A relaxation stops, often at its first step in the second functional, once it is predicted to gain under 4 meV more in the first or 8 meV in the second, and that gain is counted. One that runs out of steps may have up to 50 meV left. The size correction (after Kumagai and Oba) uses a static permittivity of 8.4.", "Only the nearest neighbours are listed, so longer bonds may be left out.", "The remaining notes are on the crystal's structure and ground state.", "r²SCAN puts Cu's and Ag's filled d levels too high, so such a compound's gap is typically 0.6 to 1.1 eV too narrow, and can close."], "caution": "Some of these results are doubtful; see the notes after them.", "values": {"host_band_gap_eV": 1.6, "stable_charges": [2, 1, 0], "further_charges_may_be_stable": true, "transition_levels": [{"charges": "+2/+1", "above_valence_band_eV": 0.66, "below_conduction_band_eV": 0.94}, {"charges": "+1/0", "above_valence_band_eV": 1.22, "below_conduction_band_eV": 0.39}]}, "structure": {"cell": {"a": 10.808}, "sites": [["Cu", "24f", 0.2515, 0, 0], ["Sn", "4c", 0.25, 0.25, 0.25], ["W", "4a", 0, 0, 0], ["S", "16e", 0.3803, 0.3803, 0.3803], ["S", "16e", 0.8795, 0.8795, 0.8795]], "relaxed_in": "r²SCAN", "starting_structure": "a calculated one from the Materials Cloud three-dimensional crystals database, as copied in the data set Massive Atomic Diversity"}, "ground_state": {"method": "r²SCAN", "program": "our DFT code", "energy_above_hull_meV_per_atom": 0, "magnetic_order": "none"}, "notes_on_the_results": {"notes": ["VASP then ran HSE06 on three of the defect's structures and on the perfect cell, with the atoms held. Those are the states that were stable in r²SCAN or might become so, and the hybrid hasn't tested any other charge. The valence-band top is the perfect cell's highest level, moved by r²SCAN's step from its k-point to the true top, and the gap of 1.6 eV is HSE06's by our DFT code. These values leave out spin–orbit coupling, which narrows the ground state's gap by 0.03 eV.", "As the Fermi level rises through the gap, the defect's charge goes from +2 to +1, then 0. (+2/+1) lies 0.66 eV above the valence-band top and 0.94 eV below the conduction-band bottom. (+1/0) lies 1.22 eV above the valence-band top and 0.39 eV below the conduction-band bottom. No negative state was found to be stable in the gap.", "Counting from the valence-band top, the study from r²SCAN's energies, in the same gap, has (+2/+1) at 0.95 eV; (+1/0) at 1.31 eV.", "At a charge of +2, it has 5 S at 2.64 to 3.10 Å and 2 Cu at 2.99 Å, where Cu had 4 S at 2.31 Å and 1 W at 2.72 Å (of which 1 W is now 3.70 Å away and 1 S is now 3.46 Å away), and lies 1.6 Å off the site. At a charge of +1, with one unpaired electron and 67% of the atoms' spin on one W, it has 4 S at 2.63 to 2.75 Å, where Cu had 4 S at 2.31 Å and 1 W at 2.72 Å (of which 1 W is now 3.21 Å away), and lies 0.5 Å off the site. At a charge of 0, it has 4 S at 2.63 to 2.68 Å and 1 W at 3.05 Å, where Cu had 4 S at 2.31 Å and 1 W at 2.72 Å, and lies 0.3 Å off the site.", "The 4f electrons of Sm are held in the core, so any band edge, level or trapping that they would bring is left out. No run was made at a negative charge, since the search stops where PBEsol shows no level of the defect's own for more electrons, so such a state isn't ruled out. Not every starting structure settled in the search for a distortion that traps an electron at a charge of +2, so a lower state at a charge of +1 may have been missed.", "The remaining notes are on the crystal's structure and ground state.", "Learned potentials relaxed some other structures of this formula and put them higher, and DFT didn't calculate them, so one may still be lower."]}, "run_times": {"this_property": ["Our DFT code, r²SCAN single point (16 atoms, 3×3×3 k-mesh): 11 s on 4 vCPUs (AMD EPYC).", "Our DFT code, HSE06 single point (16 atoms, 4×4×4 k-mesh): 38 s on 16 vCPUs (AMD EPYC).", "Our DFT code, r²SCAN single point with band energies (16 atoms, 4×4×4 k-mesh, bands at 4 k-points): 13 s on 4 vCPUs (AMD EPYC).", "Our DFT code, r²SCAN DFPT Γ-point phonons, permittivity and Born charges with their ground state (16 atoms, 5×5×5 k-mesh, further k-points of its own for the field's response): 98 s on 16 vCPUs (AMD EPYC).", "pydefect, finite-size charge corrections, 15 runs: 2 to 5 s each on 4 vCPUs (AMD EPYC), summing to 45 s.", "Its runs, timed or not, include those on the perfect crystal, and the semilocal search for the defect's structures."]}}